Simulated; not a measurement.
{"formula": "BaLa2MgCo", "space_group": "P4/mmm", "property": "Bader charges", "method": {"name": "r²SCAN, with Bader's analysis of the density", "program": "our DFT code", "known_error": "In our tests on over 100 crystals, our DFT code's and VASP's mean charges of an element differed by 0.01 e in the median, and by about 0.3 e at most, in perchlorates, where our DFT code's match a calculation with all the electrons."}, "notes": ["A Bader charge is not an oxidation state: in a salt it's usually smaller, and in an alloy it also counts how the atoms share the space.", "Our own script averages the atoms' charges, and gives any maximum of the density on a bond between two like atoms of a non-metal or metalloid to those atoms.", "Electrons between the atoms, as in an electride, count as an atom's unless the density has a maximum there.", "The remaining notes are on the crystal's structure and ground state.", "r²SCAN puts the magnetic metals Cr, Fe and Co too low in energy beside many of their compounds, so one that has been made can seem unstable, most of all where that element is among its competing phases."], "structure": {"cell": {"a": 5.403, "c": 5.489}, "sites": [["Ba", "1a", 0, 0, 0], ["La", "2e", 0, 0.5, 0.5], ["Mg", "1c", 0.5, 0.5, 0], ["Co", "1d", 0.5, 0.5, 0.5]], "relaxed_in": "r²SCAN", "starting_structure": "a calculated one from the Alexandria database"}, "values": {"mean_charges_e": {"Ba": 0.63, "La": 0.58, "Mg": 0.75, "Co": -2.53}, "mean_basin_volumes_Å3": {"Ba": 35.9, "La": 33.4, "Mg": 18.9, "Co": 38.6}}, "ground_state": {"method": "r²SCAN", "program": "our DFT code", "energy_above_hull_meV_per_atom": 122, "magnetic_order": "none"}, "run_times": {"this_property": ["Our DFT code, r²SCAN single point with Bader charges (5 atoms, 588 k-points): 22 s on 4 vCPUs (AMD EPYC)."]}}